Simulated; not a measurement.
{"formula": "Ag3Au5", "space_group": "P-1", "property": "Bader charges", "method": {"name": "r²SCAN, with Bader's analysis of the density", "program": "our DFT code", "known_error": "In our tests on over 100 crystals, our DFT code's and VASP's mean charges of an element differed by 0.01 e in the median, and by about 0.3 e at most, in perchlorates, where our DFT code's match a calculation with all the electrons."}, "notes": ["Sites are numbered by element in the order of the structure's list, and are given only where an element's atoms differ by 0.05 e or more.", "A Bader charge is not an oxidation state: in a salt it's usually smaller, and in an alloy it also counts how the atoms share the space.", "Our own script averages the atoms' charges, and gives any maximum of the density on a bond between two like atoms of a non-metal or metalloid to those atoms.", "Electrons between the atoms, as in an electride, count as an atom's unless the density has a maximum there.", "The values leave out spin–orbit coupling."], "caution": "The crystal's structure or ground state is in some doubt; see the notes after the results.", "structure": {"cell": {"a": 5.623, "b": 6.944, "c": 7.666, "alpha": 76.11, "beta": 84.54, "gamma": 74.22}, "sites": [["Ag", "2i", 0.1354, 0.1158, 0.0726], ["Ag", "2i", 0.26, 0.9882, 0.448], ["Ag", "2i", 0.3625, 0.3867, 0.4269], ["Au", "2i", 0.0116, 0.2384, 0.696], ["Au", "2i", 0.1162, 0.6347, 0.6785], ["Au", "2i", 0.2405, 0.5105, 0.0526], ["Au", "2i", 0.3845, 0.867, 0.8201], ["Au", "2i", 0.4929, 0.2574, 0.8016]], "relaxed_in": "r²SCAN", "starting_structure": "a calculated one from the Alexandria database"}, "values": {"mean_charges_e": {"Ag": 0.24, "Au": -0.14}, "charges_of_unlike_sites_e": {"Ag1": 0.26, "Ag2": 0.21, "Ag3": 0.24, "Au1": -0.16, "Au2": -0.16, "Au3": -0.09, "Au4": -0.16, "Au5": -0.14}, "mean_basin_volumes_Å3": {"Ag": 15.7, "Au": 18.5}}, "ground_state": {"method": "r²SCAN", "program": "our DFT code", "energy_above_hull_meV_per_atom": 13, "magnetic_order": "none"}, "notes_on_the_results": {"notes": ["The remaining notes are on the crystal's structure and ground state.", "Another structure of this formula, one from Alexandria in space group Cmmm, lies 12 meV per atom below the crystal."]}, "run_times": {"this_property": ["Our DFT code, r²SCAN single point with Bader charges (16 atoms, 324 k-points): 42 s on 16 vCPUs (Intel Xeon)."]}}